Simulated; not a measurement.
{"formula": "Sc2MgN", "space_group": "Cmcm", "property": "Bader charges", "method": {"name": "r²SCAN, with Bader's analysis of the density", "program": "our DFT code", "known_error": "In our tests on over 100 crystals, our DFT code's and VASP's mean charges of an element differed by 0.01 e in the median, and by about 0.3 e at most, in perchlorates, where our DFT code's match a calculation with all the electrons."}, "notes": ["Sites are numbered by element in the order of the structure's list, and are given only where an element's atoms differ by 0.05 e or more.", "A Bader charge is not an oxidation state: in a salt it's usually smaller, and in an alloy it also counts how the atoms share the space.", "Our own script averages the atoms' charges, and gives any maximum of the density on a bond between two like atoms of a non-metal or metalloid to those atoms.", "Electrons between the atoms, as in an electride, count as an atom's unless the density has a maximum there."], "caution": "The crystal's structure or ground state is in some doubt; see the notes after the results.", "structure": {"cell": {"a": 3.203, "b": 18.86, "c": 4.596}, "sites": [["Sc", "4c", 0, 0.125, 0.25], ["Sc", "4c", 0, 0.2862, 0.25], ["Mg", "4c", 0, 0.4569, 0.25], ["N", "4c", 0, 0.7051, 0.25]], "relaxed_in": "r²SCAN", "starting_structure": "a calculated one from the Alexandria database"}, "values": {"mean_charges_e": {"Sc": 1.38, "Mg": -0.6, "N": -2.05}, "charges_of_unlike_sites_e": {"Sc1": 1.33, "Sc2": 1.42}, "mean_basin_volumes_Å3": {"Sc": 13.3, "Mg": 26.6, "N": 15.2}, "electrons_outside_the_atoms_per_formula_unit": 0.1}, "ground_state": {"method": "r²SCAN", "program": "our DFT code", "energy_above_hull_meV_per_atom": 59, "magnetic_order": "ferromagnetic", "kind_of_order_is_decided_in_this_method": false}, "notes_on_the_results": {"notes": ["The density has maxima away from the nuclei, whose 0.10 electrons per formula unit belong to no atom.", "The remaining notes are on the crystal's structure and ground state.", "The magnetic order is undecided, since the lowest states are too close to rank with confidence. DFT often gives a metal weak moments that the real one lacks, so this one's may not be real."]}, "run_times": {"this_property": ["Our DFT code, r²SCAN single point with Bader charges (8 atoms, 640 k-points, spin-polarised): 34 s on 16 vCPUs (AMD EPYC)."]}}